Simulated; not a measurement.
{"material": "amorphous SiO₂/largely crystalline HfO₂ with an oxide layer of 75% C and 25% Ag", "family": "dipole layers between amorphous silica and largely crystalline hafnia", "design": {"dopant": "C", "codopant": "Ag", "share": 25}, "added_cations_1e14_per_cm2": {"Ag": 1.81, "C": 5.44}, "method": "Learned potentials made this structure. NEP89 quenched the two films, and PET-MAD relaxed them, and then, with every mass set to 25 u, melted the middle of the stack at 5000 K, held it at 3200 K for 4.5 ps, cooled it to 1400 K in 9 ps and then to 100 K, and relaxed it. r²SCAN at 500 eV (PAW, Γ point, dipole correction) then relaxed it for up to 12 steps, towards 0.12 eV/Å. Atoms tagged 0 stayed where the potentials put them, and those tagged 2 moved as one body. The undoped stacks' and crystalline oxides' values were calculated beforehand in the DFT code, with the same PAW files. A threshold shift is the vacuum step of a blank, which is the same stack with a layer of HfO₂, less this stack's. In trials with C alone, no chain of bonds joined the silica to the hafnia in 12 of 16 cells. The shift of such a cell is that of two separate faces with the oxide between them, and not of a bonded gate stack. About half of the carbon was free CO₂.", "check_against_measurements": "This method missed its check: for six elements, differences between mean shifts were 0.32 V off, where 0.25 was allowed and predicting no change gives 0.44. That supports a large change's direction, and not its size. The other quantities are unchecked. No measured shift was compared for Ag. No measured shift was compared for C.", "limits": "There is no silicon channel, gate metal or fixed charge, and the layer was put at the interface by hand. The potentials have no explicit long-range electrostatics. PET-MAD's energies favour large dipoles more than r²SCAN's do, so it probably exaggerates differences between layers. The slab's free faces can set its gap. The melt's height is fixed by an assumed volume for each oxide, which the added thickness mostly repeats.", "note": "This is one small glass. Its step scatters from glass to glass by 0.6 to 1.2 V, depending on the layer, so only the mean of many is a prediction. A state's shares are as the DFT code divides it among the atoms, and another division would give other shares.", "zero_of_the_shifts": "The blank only adds HfO₂ to HfO₂, which should shift nothing, yet its vacuum step lies 0.26 ± 0.05 V from that of the stack with no layer, for an unknown cause. So the zero of these shifts is unsure by about that much, and those from the blank were mostly more negative than the measured ones.", "threshold_shift_of_all_cells_V": {"mean": -0.97, "standard_error": 0.121, "cells": 117, "mean_from_the_stack_with_no_layer": -0.696}, "r2SCAN": {"vacuum_step_hafnia_less_silica_eV": -0.936, "slab_gap_eV": 2.608, "highest_filled_state_shares": {"Si": 0.02, "O": 0.26, "Hf": 0.0, "C": 0.01, "Ag": 0.72}, "lowest_empty_state_shares": {"Si": 0.0, "O": 0.39, "Hf": 0.6, "C": 0.0, "Ag": 0.0}, "threshold_shift_V": -0.848, "largest_force_left_eV_per_angstrom": 0.817, "dopants": {"Ag": {"effective_coordination_number": 3.08, "oxygen_bond_angstrom": 2.217, "share_of_its_oxygens_on_Si": 0.29, "share_of_its_oxygens_on_Hf": 0.57}, "C": {"effective_coordination_number": 2.25, "oxygen_bond_angstrom": 1.198, "share_of_its_oxygens_on_Si": 0.0, "share_of_its_oxygens_on_Hf": 0.43}}, "Si_O_Si_bridges": 46, "oxygens_on_one_Si": 3, "O_O_bonds": 0}, "structure_from_the_learned_potentials": {"cell_angstrom": [10.5, 10.5, 30.0], "elements": "Si Si Si O O Si O Si O O O O O Si O Si O Si O O O Si O O Si O O O O O Si Si Si O Si Si O Si O O O O Si O Si O O O O O Si Si O O O Si Si O O O Si O O Si O O O O O O O O O O Hf O Hf Hf Hf O O Hf O O O O O O Hf Hf O Hf Hf O O Hf Hf O O Hf Hf Hf O O O Hf O Hf O Hf Hf O O O O O Hf O O Hf O O O O O O O O O O Hf O O O O O Hf O O Hf O O O Hf O O C Ag O C O C O C O O O C Ag O O C O O O", "tags": "011111111000010101011101111100100011001111100111110000000001000010010111211122221121122112212122121221212111221211121122111121211211222121222221111111111111111111111", "positions_angstrom": [[6.223, 4.49, 6.616], [5.804, 4.348, 9.611], [8.035, 2.589, 10.512], [3.536, 1.638, 12.906], [9.131, 7.777, 13.365], [10.476, 4.269, 11.374], [0.339, 3.187, 12.395], [10.254, 7.117, 12.422], [9.856, 5.59, 12.029], [4.187, 0.811, 5.966], [7.568, 8.087, 6.067], [6.368, 3.982, 8.144], [7.666, 4.291, 5.868], [5.319, 8.303, 12.704], [9.73, 7.758, 7.548], [4.641, 0.822, 12.172], [4.166, 2.169, 8.16], [7.488, 0.602, 12.348], [9.373, 4.705, 7.803], [8.445, 1.857, 11.893], [4.682, 9.752, 12.586], [2.642, 7.21, 12.353], [4.89, 8.663, 6.421], [1.23, 7.158, 13.158], [7.979, 8.609, 14.204], [6.494, 5.741, 10.049], [7.215, 10.316, 10.927], [4.487, 0.896, 10.509], [3.679, 10.112, 8.259], [10.27, 10.38, 7.276], [7.484, 0.131, 9.352], [9.988, 9.17, 8.29], [6.169, 7.696, 6.876], [6.127, 0.39, 8.441], [5.847, 7.207, 9.86], [3.247, 5.887, 9.961], [9.416, 6.224, 5.519], [9.2, 7.764, 6.014], [9.264, 3.677, 10.176], [2.85, 5.796, 11.542], [4.022, 7.403, 13.158], [10.459, 7.776, 10.922], [1.343, 7.96, 10.04], [8.571, 9.499, 8.967], [10.389, 3.931, 8.815], [6.008, 7.935, 11.274], [8.235, 1.58, 9.269], [6.554, 3.234, 10.541], [0.896, 4.451, 9.969], [8.068, 10.15, 13.533], [9.216, 4.729, 6.172], [3.746, 9.859, 6.639], [6.428, 7.874, 8.5], [5.076, 3.48, 6.011], [2.205, 9.547, 6.099], [0.645, 10.102, 5.943], [0.906, 2.618, 6.273], [0.977, 9.071, 8.91], [0.717, 1.18, 5.471], [1.91, 6.611, 9.28], [3.995, 2.358, 6.54], [5.842, 6.102, 6.578], [2.51, 2.918, 6.148], [4.596, 0.791, 8.922], [4.154, 4.536, 9.643], [0.59, 2.769, 7.893], [10.373, 3.712, 5.597], [2.437, 8.365, 11.186], [10.183, 8.895, 5.248], [6.476, 8.104, 13.81], [6.104, 1.333, 12.686], [4.279, 7.067, 9.566], [9.785, 4.65, 22.93], [1.012, 2.445, 15.374], [8.124, 4.829, 18.962], [6.269, 4.61, 19.808], [1.036, 0.515, 23.223], [6.285, 8.423, 24.32], [2.781, 3.176, 24.322], [6.285, 9.897, 22.931], [1.605, 3.26, 20.648], [8.134, 1.079, 18.811], [6.284, 1.924, 22.737], [6.598, 6.714, 18.413], [7.42, 8.329, 20.311], [4.533, 1.88, 24.695], [1.034, 1.885, 24.695], [2.574, 9.948, 19.704], [6.102, 2.796, 20.736], [9.784, 3.178, 24.322], [2.786, 9.9, 22.937], [9.94, 6.701, 20.552], [6.281, 3.175, 24.322], [1.214, 5.918, 21.175], [1.035, 7.133, 24.696], [9.788, 8.427, 24.324], [6.185, 9.94, 20.298], [2.785, 1.927, 22.737], [9.203, 6.824, 18.697], [4.534, 0.513, 23.222], [4.532, 5.761, 23.216], [7.942, 8.25, 17.89], [6.288, 7.173, 22.733], [4.383, 5.893, 21.169], [8.03, 1.88, 24.694], [0.546, 10.159, 19.474], [3.688, 4.363, 14.567], [2.906, 1.568, 20.531], [8.035, 7.13, 24.689], [1.034, 5.766, 23.22], [6.171, 6.746, 20.454], [1.03, 4.327, 24.749], [8.154, 0.749, 16.532], [0.967, 0.824, 21.13], [4.811, 8.411, 20.538], [4.533, 4.321, 24.743], [10.168, 2.791, 20.744], [2.772, 6.738, 19.281], [9.79, 1.929, 22.739], [2.785, 8.425, 24.322], [10.112, 1.557, 19.176], [4.135, 3.245, 20.677], [8.059, 5.923, 21.08], [7.861, 0.455, 20.955], [8.033, 4.322, 24.745], [4.634, 0.657, 21.167], [9.787, 9.9, 22.936], [3.126, 0.182, 15.997], [8.152, 2.976, 20.304], [6.284, 4.647, 22.93], [2.799, 8.063, 20.623], [9.291, 9.714, 18.549], [4.536, 7.128, 24.689], [2.783, 7.176, 22.735], [9.795, 7.179, 22.736], [8.151, 3.183, 15.483], [8.033, 5.762, 23.218], [0.594, 8.427, 20.466], [2.781, 4.649, 22.934], [8.034, 0.511, 23.222], [4.537, 9.57, 24.747], [8.033, 9.572, 24.748], [1.037, 9.575, 24.752], [2.828, 4.889, 20.246], [6.772, 9.866, 18.359], [1.225, 10.4, 17.29], [3.535, 3.056, 17.986], [1.644, 1.614, 12.151], [8.124, 4.978, 16.852], [7.155, 0.97, 15.95], [2.963, 4.187, 18.334], [4.487, 4.323, 13.726], [6.174, 1.523, 19.278], [0.822, 3.577, 15.191], [5.298, 4.336, 12.9], [0.638, 4.711, 15.062], [3.05, 1.943, 18.504], [8.14, 3.707, 16.566], [5.3, 5.176, 17.364], [9.966, 4.649, 19.827], [6.137, 1.088, 15.445], [2.198, 0.062, 16.651], [8.113, 8.477, 15.821], [8.125, 3.024, 17.774], [4.501, 3.061, 17.217]]}, "structure_after_r2SCAN": {"cell_angstrom": [10.5, 10.5, 30.0], "elements": "Si Si Si O O Si O Si O O O O O Si O Si O Si O O O Si O O Si O O O O O Si Si Si O Si Si O Si O O O O Si O Si O O O O O Si Si O O O Si Si O O O Si O O Si O O O O O O O O O O Hf O Hf Hf Hf O O Hf O O O O O O Hf Hf O Hf Hf O O Hf Hf O O Hf Hf Hf O O O Hf O Hf O Hf Hf O O O O O Hf O O Hf O O O O O O O O O O Hf O O O O O Hf O O Hf O O O Hf O O C Ag O C O C O C O O O C Ag O O C O O O", "tags": "011111111000010101011101111100100011001111100111110000000001000010010111211122221121122112212122121221212111221211121122111121211211222121222221111111111111111111111", "positions_angstrom": [[6.223, 4.49, 6.616], [5.775, 4.348, 9.593], [8.001, 2.625, 10.422], [3.543, 1.481, 13.058], [9.184, 7.885, 13.27], [10.384, 4.318, 11.358], [0.09, 3.283, 12.468], [10.293, 7.173, 12.374], [9.809, 5.693, 11.927], [4.187, 0.811, 5.966], [7.568, 8.087, 6.067], [6.368, 3.982, 8.144], [7.666, 4.291, 5.868], [5.394, 8.302, 12.701], [9.73, 7.758, 7.548], [4.611, 0.806, 12.157], [4.166, 2.169, 8.16], [7.447, 0.694, 12.235], [9.373, 4.705, 7.803], [8.417, 1.92, 11.797], [4.755, 9.733, 12.515], [2.698, 7.218, 12.348], [4.89, 8.663, 6.421], [1.265, 7.151, 13.119], [8.072, 8.786, 14.057], [6.493, 5.72, 10.036], [7.178, 10.363, 10.855], [4.426, 0.919, 10.503], [3.679, 10.112, 8.259], [10.27, 10.38, 7.276], [7.498, 0.156, 9.304], [9.988, 9.17, 8.29], [6.169, 7.696, 6.876], [6.127, 0.39, 8.441], [5.878, 7.2, 9.865], [3.264, 5.905, 9.956], [9.416, 6.224, 5.519], [9.2, 7.764, 6.014], [9.214, 3.726, 10.126], [2.899, 5.803, 11.539], [4.087, 7.408, 13.152], [10.508, 7.853, 10.899], [1.39, 7.985, 10.033], [8.571, 9.499, 8.967], [10.389, 3.931, 8.815], [6.094, 7.896, 11.286], [8.239, 1.613, 9.185], [6.5, 3.209, 10.495], [0.876, 4.44, 9.992], [8.112, 10.271, 13.359], [9.216, 4.729, 6.172], [3.746, 9.859, 6.639], [6.428, 7.874, 8.5], [5.076, 3.48, 6.011], [2.205, 9.547, 6.099], [0.645, 10.102, 5.943], [0.906, 2.618, 6.273], [0.977, 9.071, 8.91], [0.717, 1.18, 5.471], [1.928, 6.617, 9.278], [3.995, 2.358, 6.54], [5.842, 6.102, 6.578], [2.51, 2.918, 6.148], [4.596, 0.791, 8.922], [4.135, 4.549, 9.601], [0.59, 2.769, 7.893], [10.373, 3.712, 5.597], [2.5, 8.361, 11.171], [10.183, 8.895, 5.248], [6.566, 8.186, 13.812], [6.066, 1.391, 12.597], [4.305, 7.082, 9.585], [10.345, 5.525, 22.43], [1.148, 2.886, 15.655], [8.649, 5.664, 18.483], [6.807, 5.454, 19.326], [1.596, 1.39, 22.723], [6.845, 9.298, 23.82], [3.341, 4.051, 23.822], [6.845, 10.772, 22.431], [2.159, 4.112, 20.108], [8.68, 1.934, 18.291], [6.844, 2.799, 22.237], [7.076, 7.572, 18.012], [7.972, 9.192, 19.827], [5.093, 2.755, 24.195], [1.594, 2.76, 24.195], [3.134, 10.797, 19.223], [6.652, 3.645, 20.242], [10.344, 4.053, 23.822], [3.346, 10.775, 22.437], [10.511, 7.506, 20.05], [6.841, 4.05, 23.822], [1.814, 6.789, 20.668], [1.594, 8.008, 24.196], [10.348, 9.302, 23.824], [6.722, 10.813, 19.828], [3.345, 2.802, 22.237], [9.734, 7.6, 18.221], [5.094, 1.388, 22.722], [5.092, 6.636, 22.716], [8.431, 9.072, 17.606], [6.848, 8.048, 22.233], [4.909, 6.759, 20.673], [8.59, 2.755, 24.194], [1.095, 10.988, 18.971], [3.411, 4.485, 14.31], [3.455, 2.416, 20.007], [8.595, 8.005, 24.189], [1.594, 6.641, 22.72], [6.701, 7.59, 19.998], [1.59, 5.202, 24.249], [8.637, 1.496, 15.993], [1.518, 1.676, 20.626], [5.358, 9.275, 20.066], [5.093, 5.196, 24.243], [10.723, 3.624, 20.23], [3.355, 7.582, 18.74], [10.35, 2.804, 22.239], [3.345, 9.3, 23.822], [10.66, 2.392, 18.674], [4.686, 4.103, 20.153], [8.612, 6.771, 20.588], [8.4, 1.333, 20.468], [8.593, 5.197, 24.245], [5.199, 1.552, 20.67], [10.347, 10.774, 22.436], [3.958, 0.426, 15.856], [8.71, 3.845, 19.81], [6.844, 5.522, 22.43], [3.349, 8.88, 20.111], [9.83, 10.571, 18.077], [5.096, 8.003, 24.189], [3.343, 8.052, 22.235], [10.355, 8.054, 22.236], [8.111, 3.967, 15.044], [8.593, 6.637, 22.718], [1.147, 9.246, 19.929], [3.341, 5.524, 22.434], [8.594, 1.386, 22.722], [5.096, 10.445, 24.247], [8.593, 10.446, 24.248], [1.597, 10.45, 24.252], [3.392, 5.723, 19.706], [7.288, 10.747, 17.912], [1.838, 10.844, 16.813], [4.113, 3.866, 17.439], [1.788, 2.258, 12.679], [8.269, 5.774, 16.393], [7.529, 1.575, 15.584], [3.567, 5.017, 17.792], [4.352, 4.391, 13.636], [6.733, 2.408, 18.769], [0.886, 4.009, 15.516], [5.287, 4.352, 12.954], [0.621, 5.132, 15.403], [3.61, 2.775, 17.987], [8.341, 4.507, 16.094], [5.697, 6.137, 16.84], [10.532, 5.486, 19.336], [6.46, 1.602, 15.2], [2.922, 0.407, 16.345], [8.381, 8.931, 15.613], [8.723, 3.855, 17.257], [5.062, 3.852, 16.656]]}, "run_times": ["melt and quench of 2 cells with the learned potential PET-MAD, 64 runs (165 atoms): 2,186 to 5,695 s each on 4 vCPUs (AMD EPYC, Intel Xeon).", "r²SCAN relaxation, 126 runs (165 atoms): 220 to 1,682 s each on 16 vCPUs (AMD EPYC, Intel Xeon).", "HSE06 single point, 4 runs (165 atoms): 579 to 944 s each on 16 vCPUs (AMD EPYC, Intel Xeon)."]}